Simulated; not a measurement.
{"formula": "KAmW4O12", "space_group": "P4/mmm", "property": "magnetic ground state among collinear orders", "method": {"name": "r²SCAN+U (U = 3 eV on W)", "program": "dft", "known_error": "On oxides and halides with a U in our tests, it told rightly whether a magnet has a net moment or is an antiferromagnet in 158 of 184, missed measured ordered moments by 0.3 μB on average, and gave an order to 10 of 11 that really have none."}, "notes": ["The moments are spins alone, and a site's is that within a sphere whose radius is about 0.4 of its atom's shortest bond.", "A label such as O2 counts that element's sites, in the structure's order.", "The values with spin–orbit coupling rest on a further run, with no atom moved and the spins started along c. All the others leave it out.", "Nearly all the compounds of Am from which the hull is built are copies of like elements' compounds, so a missing competing phase is likelier than usual.", "A partly filled 5f shell has several states in r²SCAN, and a calculation can end in one that is up to 0.1 eV per atom above the lowest, with another gap and another ranking of the magnetic orders. In our tests against measurement, r²SCAN bound trivalent americium too weakly, by about 0.8 eV for each Am atom, and tetravalent by 0.4. So it can make americium divalent where it really isn't.", "The moments on americium are the spins alone, without the orbital moment. In trivalent americium, the usual kind, the orbital moment cancels the spin, so americium may really have no moment.", "r²SCAN puts the filled 5f levels of americium too high and the empty ones too low, which can close a gap."], "caution": "Some of these results are doubtful; see the notes after them.", "structure": {"cell": {"a": 5.486, "c": 7.758}, "sites": [["K", "1a", 0, 0, 0], ["Am", "1d", 0.5, 0.5, 0.5], ["W", "4i", 0, 0.5, 0.2477], ["O", "2e", 0, 0.5, 0.5], ["O", "2f", 0, 0.5, 0], ["O", "8r", 0.2532, 0.2532, 0.2536]], "relaxed_in": "r²SCAN+U (U = 3 eV on W)", "starting_structure": "a guess, made by putting other elements into another crystal's structure, with its cell estimated from like compounds, by learned potentials and a fit to DFT's volumes"}, "values": {"magnetic_order": "antiferromagnetic", "kind_of_order_is_decided_in_this_method": true, "net_moment_μB_per_formula_unit": 0.0, "site_moments_μB": {"Am": [6.18, -6.18], "W": [0.29, -0.29, 0.16, -0.16, 0.11, -0.11], "O2": [0.06, -0.06, 0.03, -0.03, 0.0], "O3": 0.0}, "with_spin_orbit": {"sizes_of_spin_moments_μB": {"Am": 5.94, "W": {"from": 0.1, "to": 0.26}}}, "without_it_on_the_same_k_points": {"sizes_of_spin_moments_μB": {"Am": 6.18, "W": {"from": 0.1, "to": 0.31}}}, "list_of_orders": [{"order": "spins opposed in all of the Am–Am pairs at 5.49 Å and none at 7.75 Å", "energy_meV_per_magnetic_atom": -2.7}, {"order": "parallel spins", "energy_meV_per_magnetic_atom": 0}, {"order": "the ground state's order (spins opposed in 1/4 of the Am–Am pairs at 5.49 Å and half at 7.75 Å)", "energy_meV_per_magnetic_atom": 0.2}, {"order": "spins opposed in all of the Am–Am pairs at 5.49 Å and all at 7.75 Å", "energy_meV_per_magnetic_atom": 0.6}]}, "ground_state": {"method": "r²SCAN+U", "program": "dft", "energy_above_hull_meV_per_atom": 60}, "notes_on_the_results": {"notes": ["By their coarse meshes of k-points, the list's energies can be several meV off.", "Spins are opposed in 1/4 of the Am–Am pairs at 5.49 Å and in half at 7.76 Å. The spins form (101) layers 4.5 Å apart, two up and two down. The pairs that O bridges at over 140° are W–O–W at 3.84 Å (180°), all parallel; W–O–W at 3.91 Å (180°), half opposed; and Am–O–Am at 5.49 Å (180°), 1/4 opposed.", "This is the lowest state found from 14 collinear starts. The list's distances and energies, per Am, are from rougher runs with fewer k-points, on the structure relaxed from parallel spins. With the two compared states relaxed and with the full k-points, this state lies 11.9 meV per Am below parallel spins. The order that is lowest in the list ends 12.2 meV per Am above this one. The list leaves out further states, from +11.3 up.", "In its magnetic order, a distortion shifts atoms by up to 0.02 Å, which is averaged out in the structure that is given. Before that averaging, Am has 12 O at 2.70 to 2.76 Å.", "The electrons with a U may settle in several states, and this is the lowest that a search found in this cell. A run that starts from free atoms' orbitals, with high parallel spins, ends instead in another metallic state. Before DFT's relaxation, which may have begun from a structure that a learned potential had relaxed, that lies 5 meV per atom above the lowest state that a search of the orbitals finds.", "The crystal comes out as a metal with its U, which suits insulators: a U favours moments, and an order of charges or orbitals that would open a gap can be missed.", "Spin–orbit coupling takes the ground state's density of states at the Fermi level from 0.18 to 0.34 per eV per atom."]}}